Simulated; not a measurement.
{"formula": "LiCaMgSiN3", "space_group": "C2/m", "property": "surface energy and band edges", "of": {"face": "(1 1 -1)", "termination": "CaN, with LiMg at 0.17 Å beneath it as cut"}, "method": {"name": "r²SCAN on a slab, with HSE06 for the band edges that are marked so", "program": "dft", "known_error": "In our tests on ten faces, ionisation energies were on average 0.4 eV off in HSE06 and 0.8 in r²SCAN, and up to 1.1 and 1.7 too low (MgO), and seven faces' affinities 0.3 and 0.4 eV off on average, and up to 0.9 and 1.2; the surface energy is untested."}, "notes": ["The band edges are the crystal's own, and leave out the face's states in the gap.", "The cut breaks 9.8 Ca–N (2.49 Å), 4.9 Li–N (2.01 Å) and 4.9 Mg–N (2.08 Å) bonds per nm², for the two new faces together.", "The slab is bare and stoichiometric. A learned potential (PET-OMat) chose its cut and starting positions, from which r²SCAN relaxed it, with its middle held. A reconstruction may have been missed.", "The remaining notes are on the crystal's structure and ground state.", "The gap in r²SCAN is typically 20 to 30% too narrow, by our tests."], "caution": "Some of these results are doubtful; see the notes after them.", "structure": {"cell": {"a": 5.55, "b": 9.82, "c": 5.984, "beta": 97.03}, "sites": [["Li", "4i", 0.1804, 0, 0.41], ["Ca", "4g", 0, 0.1804, 0], ["Mg", "4h", 0, 0.2648, 0.5], ["Si", "4i", 0.37, 0, 0.8216], ["N", "4i", 0.3081, 0, 0.1102], ["N", "8j", 0.2464, 0.3549, 0.3103]], "relaxed_in": "r²SCAN", "starting_structure": "a calculated one from the Materials Project", "slab": {"atoms": 70, "thickness_A": 19.7, "surface_cell": {"a": 5.64, "b": 7.65, "gamma": 108.1}}}, "values": {"surface_energy_J_per_m2": 1.33, "ionisation_energy_eV": 3.19, "electron_affinity_eV": -0.28, "ionisation_energy_hse06_eV": 3.58, "electron_affinity_hse06_eV": -0.61, "gap_at_face_eV": 1.84, "empty_surface_states_below_conduction_bottom_eV": 1.63, "tensile_surface_stress_averaged_over_directions_N_per_m": 1.5, "outer_atoms_move_out_from_slab_middle_A": {"N": -0.02, "Ca": 0.09}}, "ground_state": {"method": "r²SCAN", "program": "dft", "energy_above_hull_meV_per_atom": 3, "magnetic_order": "none"}, "notes_on_the_results": {"notes": ["The lowest of the face's empty states lies only 1.35 eV under the vacuum level, and so may reach well outside the face."]}, "run_times": {"this_property": ["The learned potential PET-OMat, first guess at the structure, which DFT may not use (14 atoms): 8 s on 4 vCPUs (Intel Xeon).", "The learned potential PET-OMat, screening and relaxations of candidate slabs, 3 runs (at most 128 atoms): from 97 s (1 face) to 12 min (13 faces) on 16 vCPUs (AMD EPYC), summing to 15 min.", "r²SCAN relaxation in a fixed cell, 2 runs (cell with vacuum): 10 s (42 atoms, 9 k-points, 7 steps) and 22 s (56 atoms, 6 k-points, 6 steps) on 16 vCPUs.", "r²SCAN relaxation in a fixed cell (42 atoms, 9 k-points, cell with vacuum, 5 steps): 31 s on 4 vCPUs (AMD EPYC 9R45).", "r²SCAN single point, 6 runs: from 16 s (14 atoms, 80 k-points) to 44 s (56 atoms, 8 k-points, cell with vacuum) on 4 vCPUs (AMD EPYC), summing to 2.6 min.", "r²SCAN relaxation in a fixed cell, 3 runs (cell with vacuum, 6 steps): from 33 s (70 atoms, 9 k-points) to 53 s (84 atoms, 6 k-points) on 16 vCPUs (Intel Xeon), summing to 2.2 min.", "r²SCAN single point, 5 runs (cell with vacuum): from 7 s (56 atoms, 6 k-points) to 53 s (84 atoms, 8 k-points) on 16 vCPUs, summing to 1.7 min.", "r²SCAN single point (42 atoms, 6 k-points, cell with vacuum): 28 s on 4 vCPUs (Intel Xeon).", "r²SCAN single point with band energies, 3 runs (cell with vacuum): from 82 s (70 atoms, 16 k-points, bands at 38 k-points) to 2.2 min (84 atoms, 8 k-points, bands at 22 k-points) on 16 vCPUs (Intel Xeon), summing to 5.6 min.", "r²SCAN single point with band energies, 2 runs (14 atoms, bands at 1 k-point): 13 s (36 k-points) and 13 s (45 k-points) on 4 vCPUs (Intel Xeon).", "HSE06 single point with band energies (14 atoms, 36 k-points, bands at 4 k-points): 23 s on 16 vCPUs (Intel Xeon).", "HSE06 single point, 3 runs (cell with vacuum): from 66 s (42 atoms, 9 k-points) to 2.7 min (56 atoms, 6 k-points) on 16 vCPUs (Intel Xeon), summing to 5.3 min.", "Together these used 8.6 vCPU-hours.", "These runs were for 3 cuts of its faces together."]}}